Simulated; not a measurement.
{"formula": "CuGaOS", "space_group": "P2_1/c", "property": "self-trapping of a carrier as a small polaron", "of": {"carrier": "electron"}, "method": {"name": "r²SCAN supercell at one k-point, searched from several distortions in PBEsol, with the carrier's self-interaction avoided by taking its energy from an orbital of the distorted, neutral cell and its forces from a run with a twentieth of it", "program": "VASP 6.6.1, with our DFT code for the permittivities", "known_error": "In 34 cases in oxides and halides, of which only three were free holes, it agreed with measurement on whether a carrier traps itself."}, "notes": ["A starting distortion around a single atom was calculated for Ga and Cu, and for no other element.", "The remaining notes are on the crystal's structure and ground state.", "r²SCAN puts Cu's and Ag's filled d levels too high, so such a compound's gap is typically 0.6 to 1.1 eV too narrow, and can close."], "structure": {"cell": {"a": 8.685, "b": 5.255, "c": 5.884, "beta": 86.36}, "sites": [["Cu", "4e", 0.0231, 0.2452, 0.4938], ["Ga", "4e", 0.3911, 0.0846, 0.6725], ["O", "4e", 0.468, 0.1907, 0.3785], ["S", "4e", 0.1461, 0.5139, 0.2384]], "relaxed_in": "r²SCAN", "starting_structure": "a calculated one from the Open Quantum Materials Database"}, "values": {"trapping_energy_eV": 0.0}, "ground_state": {"method": "r²SCAN", "program": "our DFT code", "energy_above_hull_meV_per_atom": 90, "magnetic_order": "none"}, "notes_on_the_results": {"notes": ["The supercell has 64 atoms, and its images lie 10.5 Å apart. In that cell, at one mean-value k-point, away from Γ, VASP relaxed three starting distortions with PBEsol, in which none bound the electron, and then the likeliest of them with r²SCAN. In r²SCAN, at that k-point, the undistorted cell's lowest empty orbital is 33% on Ga, 29% on S, 20% on Cu and 19% on O, counting only what lies within spheres about the atoms, which would miss much of it if it is s-like.", "No self-trapped electron was found. From the likeliest starting structure it spread too far to count as localised in both functionals, even when the forces that it exerts on the atoms were artificially increased. So the trapping energy is given as 0. A large polaron, wider than the cell, isn't ruled out."]}, "run_times": {"this_property": ["Our DFT code, r²SCAN single point (16 atoms, 36 k-points): 6 s on 4 vCPUs (AMD EPYC 9R45).", "Our DFT code, r²SCAN DFPT permittivity and Born charges with their ground state (16 atoms, 32 k-points): 90 s on 16 vCPUs (AMD EPYC).", "Our DFT code, r²SCAN DFPT Γ-point phonons with their ground state (16 atoms, 32 k-points): 19 min on 16 vCPUs (Intel Xeon)."]}}